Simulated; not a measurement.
{"material": "Co(0001) on Si₃N₄(0001) (α-silicon nitride structure)", "family": "metal films on covalent crystals", "design": {"metal": "Co(0001)", "substrate": "alpha-Si3N4(0001)"}, "interface": "Co(0001) on Si₃N₄(0001) (α-silicon nitride structure)", "metal_structure": "hcp", "model": "A clean film on a clean face, at 0 K. It is strained to a common cell with at least six of its atoms to a layer, and never to a smaller one or a multiple of that, even where the two lattices match, so it usually meets the face at many different sites. The work of adhesion is the work to part them, or twice the metal's surface energy if that is less. The contact angle follows from it by the Young–Dupré equation.", "method": "r²SCAN+rVV10 with PAW at 450 eV, in the DFT code. The learned potential PET-MAD searched for the face's reconstruction and the film's placing, and DFT relaxed the lowest that it found, with the ceramic's lower half held and the film's outer layers rigid. There is no dipole correction. Each material's crystal and surface energy, and an insulator's band edges, were calculated once beforehand, and aren't among this design's timed runs.", "check_against_measurements": {"summary": "This method failed its check. The work of adhesion was compared with published wetting, mostly read at second hand. Nearly all is of liquid drops, whose works were divided by 0.78, the median ratio of the liquids' measured tensions to the calculated surface energies. On 27 pairs, changes were 0.65 J/m² off, where 0.45 was allowed and predicting none gives 0.61, and the values were 0.7 J/m² too high on average, perhaps because the measured faces were oxidised. Changes of metal on one crystal were 0.44 off, against 0.70, and changes of crystal 0.92, against 0.36. The angle was not scored, and the height and the barrier are unchecked. Only six of the listed crystals were compared, and no film of Sb, Bi or a compound.", "properties": {}}, "known_limit": "The work to part is the strained film's, while the metal's surface energy is the unstrained one. The contact angle, the cap on the work of adhesion and any interface energy therefore mix the two, and may be biased where the strain changes the film's area by over 5%, as it does in this cell. The size of that bias wasn't calculated.", "warnings": ["The pair was screened for reactions by a potential with no spin, which can miss this metal's."], "caution": "Some of these results are doubtful; see the notes after them.", "work_of_adhesion_J_per_m2": 2.53, "work_to_part_J_per_m2": 2.53, "work_to_part_before_sides_relax_J_per_m2": 3.97, "work_to_part_by_PET_MAD_J_per_m2": 2.84, "given_back_as_sides_relax_J_per_m2": {"film": 0.11, "ceramic": 1.33}, "contact_angle_degrees": 90, "metal_surface_energy_J_per_m2": 2.55, "ceramic_surface_energy_mean_of_both_faces_J_per_m2": 2.71, "first_layer_above_highest_ceramic_atom_angstrom": 1.55, "first_layer_to_nearest_ceramic_atom": {"Co–N": {"least_angstrom": 2.1, "mean_angstrom": 2.11, "film_atoms": 9, "film_atoms_near_the_least": 9, "near_means_within_angstrom": 0.35}, "Co–Si": {"least_angstrom": 2.3, "mean_angstrom": 2.58, "film_atoms": 9, "film_atoms_near_the_least": 6, "near_means_within_angstrom": 0.35}}, "in_the_top_angstrom_of_a_cell_of_the_bare_face": "4 N and 3 Si", "area_angstrom2": 51.9, "film_principal_strains": [0.0471, 0.0471], "angle_as_laid_between_film_shortest_in_plane_bond_and_face_shortest_repeat_degrees": 0.0, "k_mesh": [4, 4, 1], "electron_barrier_with_HSE06_edges_eV": 3.79, "ceramic_HSE06_gap_on_its_mesh_eV": 6.14, "barrier_range_over_the_middle_atoms_eV": 0.39, "barrier_definition": "The bulk's HSE06 conduction edge, lined up on the electrostatic potential at the slab's middle atoms, less the slab's r²SCAN+rVV10 Fermi level. The range is the span of those atoms' line-ups. That span is between single sites of a thin, relaxed slab, and isn't the mean's error. In 173 test designs the innermost atoms alone moved the mean by at most about 0.25 eV.", "bulk_HSE06_and_r2SCAN_edges_seconds_on_16_CPUs": 224, "crystals": ["Si₃N₄ is indexed in P31c, with a = 7.742 Å, c = 5.614 Å, as DFT relaxed it. It started from the Materials Project's entry mp-2245, which PET-MAD relaxed first."], "structure_relaxed_by_PET_MAD": {"cell_angstrom": [[-3.871, 6.705, 0.0], [-7.742, 0.0, 0.0], [0.0, 0.0, 28.524]], "elements": ["N", "N", "N", "Si", "Si", "Si", "N", "N", "Si", "Si", "Si", "N", "N", "N", "N", "N", "N", "Si", "Si", "Si", "N", "N", "Si", "Si", "Si", "N", "N", "N", "N", "N", "N", "Si", "Si", "Si", "N", "N", "Si", "Si", "Si", "N", "N", "N", "N", "N", "N", "Si", "Si", "Si", "N", "N", "Si", "Si", "Si", "N", "N", "N", "Co", "Co", "Co", "Co", "Co", "Co", "Co", "Co", "Co", "Co", "Co", "Co", "Co", "Co", "Co", "Co", "Co", "Co", "Co", "Co", "Co", "Co", "Co", "Co", "Co", "Co", "Co", "Co", "Co", "Co", "Co", "Co", "Co", "Co", "Co", "Co"], "positions_angstrom": [[-5.569, 2.568, 6.002], [-2.764, 0.285, 5.84], [-2.72, 3.748, 5.825], [-1.308, 0.948, 6.092], [-4.232, 3.606, 6.315], [-6.131, 0.968, 6.135], [-7.563, 0.58, 5.5], [-7.802, 4.51, 6.773], [-9.345, 3.77, 7.065], [-7.491, 6.225, 7.026], [-6.5, 3.534, 7.199], [-5.12, 4.563, 7.389], [-8.894, 2.123, 7.353], [-5.298, 0.027, 7.271], [-6.613, 2.628, 8.675], [-9.908, 4.387, 8.635], [-6.737, 6.373, 8.647], [-8.056, 1.694, 8.775], [-9.969, 6.11, 8.722], [-5.188, 5.599, 8.76], [-11.6, 6.704, 8.706], [-3.873, 2.236, 9.574], [-3.649, 0.549, 9.915], [-2.522, 3.27, 9.915], [-5.442, 2.886, 9.915], [-1.242, 2.114, 10.137], [-5.29, 0.019, 10.137], [-5.081, 4.572, 10.137], [-6.046, 2.31, 11.442], [-2.851, 0.319, 11.446], [-2.716, 4.081, 11.443], [-1.321, 1.124, 11.572], [-4.183, 5.0, 11.568], [-6.113, 0.581, 11.565], [-0.003, -0.0, 11.586], [-7.74, 4.471, 12.38], [-9.308, 3.819, 12.708], [-7.525, 6.156, 12.706], [-6.391, 3.438, 12.707], [-5.098, 4.58, 12.967], [-8.966, 2.127, 12.969], [-9.163, 6.703, 12.964], [-6.608, 2.587, 14.211], [-9.938, 4.431, 14.211], [-6.68, 6.391, 14.21], [-8.069, 1.706, 14.405], [-9.973, 6.137, 14.402], [-5.185, 5.567, 14.402], [-3.873, 6.705, 14.487], [-3.87, 2.236, 14.747], [-3.582, 0.641, 15.428], [-2.634, 3.283, 15.431], [-5.393, 2.781, 15.428], [-1.231, 2.228, 15.832], [-5.199, -0.045, 15.83], [-5.186, 4.524, 15.83], [-6.455, 3.775, 17.281], [-3.843, 3.864, 17.214], [-8.989, 3.708, 17.281], [-5.294, 1.447, 17.213], [-2.478, 1.403, 17.214], [-7.767, 1.561, 17.291], [-7.782, 5.933, 17.281], [-5.208, 5.904, 17.29], [-10.25, 5.95, 17.289], [-7.695, 2.988, 19.162], [-5.15, 2.954, 19.124], [-2.612, 2.983, 19.126], [-6.487, 0.743, 19.159], [-3.857, 0.774, 19.125], [-1.271, 0.722, 19.158], [-9.056, 5.173, 19.162], [-6.483, 5.258, 19.162], [-3.862, 5.249, 19.158], [-6.453, 3.729, 21.021], [-3.872, 3.729, 21.021], [-9.034, 3.729, 21.021], [-5.162, 1.494, 21.021], [-2.582, 1.494, 21.021], [-7.743, 1.494, 21.021], [-7.743, 5.964, 21.021], [-5.162, 5.964, 21.021], [-10.324, 5.964, 21.021], [-7.743, 2.984, 23.024], [-5.162, 2.984, 23.024], [-2.582, 2.984, 23.024], [-6.453, 0.749, 23.024], [-3.872, 0.749, 23.024], [-1.291, 0.749, 23.024], [-9.034, 5.219, 23.024], [-6.453, 5.219, 23.024], [-3.872, 5.219, 23.024]]}, "structure_relaxed_by_DFT": {"cell_angstrom": [[-3.871, 6.705, 0.0], [-7.742, 0.0, 0.0], [0.0, 0.0, 28.524]], "elements": ["N", "N", "N", "Si", "Si", "Si", "N", "N", "Si", "Si", "Si", "N", "N", "N", "N", "N", "N", "Si", "Si", "Si", "N", "N", "Si", "Si", "Si", "N", "N", "N", "N", "N", "N", "Si", "Si", "Si", "N", "N", "Si", "Si", "Si", "N", "N", "N", "N", "N", "N", "Si", "Si", "Si", "N", "N", "Si", "Si", "Si", "N", "N", "N", "Co", "Co", "Co", "Co", "Co", "Co", "Co", "Co", "Co", "Co", "Co", "Co", "Co", "Co", "Co", "Co", "Co", "Co", "Co", "Co", "Co", "Co", "Co", "Co", "Co", "Co", "Co", "Co", "Co", "Co", "Co", "Co", "Co", "Co", "Co", "Co"], "positions_angstrom": [[-5.569, 2.568, 6.002], [-2.764, 0.285, 5.84], [-2.72, 3.748, 5.825], [-1.308, 0.948, 6.092], [-4.232, 3.606, 6.315], [-6.131, 0.968, 6.135], [-7.563, 0.58, 5.5], [-7.802, 4.51, 6.773], [-9.345, 3.77, 7.065], [-7.491, 6.225, 7.026], [-6.5, 3.534, 7.199], [-5.12, 4.563, 7.389], [-8.894, 2.123, 7.353], [-5.298, 0.027, 7.271], [-6.613, 2.628, 8.675], [-9.908, 4.387, 8.635], [-6.737, 6.373, 8.647], [-8.056, 1.694, 8.775], [-9.969, 6.11, 8.722], [-5.188, 5.599, 8.76], [-11.6, 6.704, 8.706], [-3.873, 2.236, 9.574], [-3.649, 0.549, 9.915], [-2.522, 3.27, 9.915], [-5.442, 2.886, 9.915], [-1.242, 2.114, 10.137], [-5.29, 0.019, 10.137], [-5.081, 4.572, 10.137], [-6.052, 2.31, 11.438], [-2.849, 0.314, 11.441], [-2.716, 4.085, 11.438], [-1.323, 1.125, 11.569], [-4.186, 4.999, 11.565], [-6.113, 0.58, 11.562], [-0.004, 0.0, 11.58], [-7.742, 4.471, 12.388], [-9.312, 3.822, 12.709], [-7.521, 6.155, 12.708], [-6.395, 3.435, 12.709], [-5.101, 4.578, 12.956], [-8.969, 2.13, 12.957], [-9.16, 6.702, 12.952], [-6.613, 2.581, 14.209], [-9.944, 4.438, 14.209], [-6.672, 6.393, 14.209], [-8.084, 1.705, 14.398], [-9.968, 6.15, 14.396], [-5.178, 5.557, 14.397], [-3.873, 6.706, 14.49], [-3.871, 2.236, 14.769], [-3.597, 0.629, 15.423], [-2.618, 3.277, 15.422], [-5.4, 2.801, 15.422], [-1.24, 2.227, 15.793], [-5.197, -0.037, 15.792], [-5.179, 4.519, 15.793], [-6.419, 3.816, 17.368], [-3.838, 3.861, 17.284], [-8.976, 3.654, 17.37], [-5.296, 1.454, 17.284], [-2.481, 1.396, 17.284], [-7.793, 1.547, 17.389], [-7.835, 5.949, 17.371], [-5.184, 5.891, 17.388], [-10.252, 5.979, 17.389], [-7.712, 2.99, 19.276], [-5.154, 2.946, 19.223], [-2.615, 2.992, 19.224], [-6.485, 0.76, 19.27], [-3.846, 0.775, 19.223], [-1.285, 0.71, 19.269], [-9.046, 5.185, 19.276], [-6.473, 5.241, 19.277], [-3.844, 5.246, 19.269], [-6.453, 3.729, 21.231], [-3.872, 3.729, 21.231], [-9.034, 3.729, 21.231], [-5.163, 1.494, 21.231], [-2.582, 1.494, 21.231], [-7.743, 1.494, 21.231], [-7.743, 5.964, 21.231], [-5.163, 5.964, 21.231], [-10.324, 5.964, 21.231], [-7.744, 2.984, 23.234], [-5.163, 2.984, 23.234], [-2.582, 2.984, 23.234], [-6.453, 0.749, 23.234], [-3.872, 0.749, 23.234], [-1.292, 0.749, 23.234], [-9.034, 5.219, 23.234], [-6.453, 5.219, 23.234], [-3.872, 5.219, 23.234]]}, "notes_on_the_results": {"warnings": ["The ceramic's top, from which the height is taken, is at its highest N, and 0.22 Å above the bare face's. Of the atoms in its outer 1 Å, 4 of 5 N have risen by 0.22 to 0.76 Å, 3 of 3 Si have risen by 0.42 Å and 1 of 5 N has sunk by 0.12 Å.", "Relaxed from where they part, the two sides would give 2.98 J/m². The work to part is less, since a side lies lower when it's relaxed as it was first made."]}, "run_times": ["search of a film's placings with PET-MAD (92 atoms): 77 s on 16 vCPUs (Intel Xeon).", "r²SCAN+rVV10 relaxation of a slab, 5 runs (36 to 92 atoms): 42 to 753 s each on 16 vCPUs (AMD EPYC, Intel Xeon).", "r²SCAN+rVV10 levels of a slab (92 atoms): 431 s on 16 vCPUs (Intel Xeon)."]}